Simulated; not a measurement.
{"formula": "Pb4ZrTi3O12", "space_group": "I4mm", "property": "barrier to an ion's migration", "of": {"ion": "O", "charge": -2, "mechanism": "vacancy", "path": "the easiest"}, "method": {"name": "HSE06 in a supercell, on paths from nudged elastic bands in the learned potential PET-MAD", "program": "The DFT code, with UPET 0.3.1 and ASE 3.30 for the paths", "known_error": "In our tests on 21 barriers of charged defects in insulators, nearly all of them vacancies, HSE06 missed the measured one by 0.16 eV on average and was too low in 17, where r²SCAN missed by 0.13 eV."}, "notes": ["The barrier is the least energy, above the lowest form of one isolated vacancy, at which the hops that were found join into an endless path. The energy to make the vacancy, its binding to other defects, and zero-point motion are left out.", "The supercell has 80 atoms and repeats every 11.1 Å, with the crystal's lattice held. The vacancy is made by removing O²⁻, against a uniform background charge, so no polaron goes with it. The lattice is r²SCAN's, and HSE06's own could give another barrier. The potential has no notion of charge, so its own energies may be those of another charge.", "The potential's own values come from structures that the learned potential PET-MAD relaxed and DFT didn't. The potential was trained on r²SCAN, and has no notion of charge.", "HSE06 samples the supercell's whole zone with one special k-point.", "The limiting hop is that of DFT's path, and needn't be the one that sets the potential's own barrier.", "An element's sites are numbered in the order in which the structure lists them.", "Fixed settings of the search for hops, unless a run says otherwise: BFGS relaxes the defect's forms to 0.015 eV/Å or for 150 steps, whichever comes first. A band starts with 5 to 9 images between its ends, and has springs of 1 eV/Å² and the improved tangent. FIRE moves it to 0.3 eV/Å or for 25 steps, and then, with its top image climbing and looser limits for the others, to 0.04 eV/Å or for 80 steps. A band that passes a resting place is split there. A top image that hasn't settled is then moved on its own, by BFGS. A hop is given up if its ends relax to other places, if over 0.12 eV/Å is left on its top image, or if an atom jumps over 2.2 Å between images. In a larger cell BFGS relaxes each form and saddle to 0.01 eV/Å or for 110 steps, with a saddle kept from moving along its band. Any band still running 120 minutes into the search is stopped, and so is any relaxation at 180 minutes.", "Fixed settings of DFT's correction of a hop: it takes up to 10 quasi-Newton steps, which start from the potential's force constants and move no atom over 0.2 Å. They end once the next is predicted to change the energy by under 0.02 eV, or 0.06 after the last that is allowed, and that change is added. A saddle whose first forces reach 0.15 eV/Å (rms) is also tested by a step off it, if any step is left. HSE06 takes its own such steps after the semilocal functional's, from that one's geometry and force constants wherever it has settled the cell.", "The values leave out spin–orbit coupling.", "The remaining notes are on the crystal's structure and ground state.", "The gap in r²SCAN is typically 20 to 30% too narrow, by our tests."], "caution": "Some of these results are doubtful; see the notes after them.", "structure": {"cell": {"a": 7.869, "c": 8.669}, "sites": [["Pb", "8c", 0.241, 0.241, 0], ["Zr", "2a", 0, 0, 0.2853], ["Ti", "2a", 0, 0, 0.7703], ["Ti", "4b", 0, 0.5, 0.2744], ["O", "2a", 0, 0, 0.0594], ["O", "2a", 0, 0, 0.5675], ["O", "4b", 0, 0.5, 0.0734], ["O", "8d", 0.2482, 0, 0.8185], ["O", "8d", 0.2601, 0, 0.3261]], "relaxed_in": "r²SCAN", "starting_structure": "an ordered model of a disordered alloy, made by putting other elements into a structure from the Materials Project or the Crystallography Open Database and relaxing it with the learned potential PET-OMat"}, "values": {"barrier_eV": 0.68, "path_crosses_the_crystal": "in the ab plane", "hops_calculated_in_DFT": [{"between": "O4 and O4", "length_Å": 2.76, "direction": "along ⟨110⟩", "saddle_above_the_lowest_form_eV": 0.59}, {"between": "O3 and O4", "length_Å": 2.91, "direction": "along ⟨101⟩", "saddle_above_the_lowest_form_eV": 0.68}], "energy_above_the_lowest_form_eV": {"O3": 0.0, "O2": 0.24, "O4": 0.31, "O1": 0.35}, "neighbours_of_the_moving_ion": {"at_the_limiting_saddle": "1 Ti at 1.76 Å and 2 Pb at 2.61 Å", "nearest_other_atom_there": "O at 2.68 Å", "nearest_Ti_there_had_they_not_moved": "1.39 Å", "nearest_Ti_when_it_is_on_its_lattice_site": "2 at 2.01 Å"}, "by_the_learned_potential_alone": {"barrier_without_size_correction_eV": 0.91, "energies_along_the_limiting_hop_without_size_correction_eV": [0.0, 0.24, 0.73, 0.87, 0.75, 0.59, 0.5], "limiting_hop_bows_by_Å": 0.2}}, "ground_state": {"method": "r²SCAN", "program": "dft", "energy_above_hull_meV_per_atom": 17, "magnetic_order": "none"}, "notes_on_the_results": {"notes": ["As the potential relaxes it in this supercell, without DFT, the vacancy is lowest at O3. It is 0.44 eV higher at O2, 0.49 eV higher at O4 and 0.52 eV higher at O1. A plain vacancy at O5 isn't stable.", "The barrier isn't corrected for the strain between the defect and its periodic copies, which is often worth 0.1 eV. The potential's correction, from a cell of 320 atoms (15.7 Å), wasn't applied, since the potential is too far from HSE06 here. By a sum over point charges, the charge's interaction with its copies makes the barrier too high by about 0.5 eV divided by the static permittivity, which wasn't calculated.", "For comparison, r²SCAN by the DFT code puts the limiting saddle 0.66 eV above the same form of the vacancy, in the same supercell, where HSE06 has 0.68.", "On the vacancy as r²SCAN had relaxed it, HSE06 found forces of 0.19 eV/Å (rms), and took 1 step, which moved atoms by up to 0.04 Å. On the saddle as r²SCAN had relaxed it, HSE06 found forces of 0.21 eV/Å (rms), and took 1 step, which moved atoms by up to 0.08 Å.", "HSE06's barrier was sought only for the easiest path. In the semilocal functional, the easiest path takes 0.66 eV, and joining hops into one network in all three directions takes 1.22 eV, by a calculation that rests partly on structures which only the potential relaxed.", "In the supercell the potential has 0.87 eV for the saddle that limits its own easiest path, and on the same structures, with no atom moved, a second potential, PET-OMat, has 0.56 eV.", "The search follows a limited number of forms and hops, and can miss a lower path. Of 19 candidate hops, 14 were followed to a saddle, and 3 of those proved to be several hops in a row."]}, "run_times": {"this_property": ["HSE06 single point, 15 runs: from 23 s (20 atoms, 3×3×3 k-mesh) to 64 s (79 atoms, 1 k-point, charged cell) on 16 vCPUs (AMD EPYC), summing to 13 min.", "The learned potential PET-MAD, relaxations and nudged elastic bands for a vacancy's hops (79 atoms, at least 14 paths, minima and saddles relaxed again with 319 atoms): 63 min on 16 vCPUs (AMD EPYC).", "The learned potential PET-MAD, finite-difference Hessian to precondition DFT's steps, 6 runs (79 atoms): 2.6 to 2.7 min each on 4 vCPUs (AMD EPYC), summing to 16 min.", "r²SCAN single point, 12 runs (79 atoms, 1 k-point, charged cell): 24 to 36 s each on 4 vCPUs (AMD EPYC), summing to 6.7 min.", "Together these used 22 vCPU-hours."]}}